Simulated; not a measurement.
{"formula": "MgHgS2", "space_group": "R3m", "property": "effective masses", "method": {"name": "r²SCAN without spin–orbit coupling or phonons, as the bare bands' conductivity masses, averaged over each edge's carriers at 300 K", "program": "The DFT code and BoltzTraP2 26.3.1", "known_error": "In our tests against HSE06 with spin–orbit coupling, r²SCAN's mean masses were 8% off for the electrons of 12 semiconductors and 13% off for the holes of nine, which were mostly too light."}, "notes": ["A carrier's mass is the harmonic mean over directions.", "The distance to the next band is the least at one k-point, among the states within 0.1 eV of the edge.", "Spin–orbit coupling splits a degenerate valence top, and can make the holes' density-of-states mass lighter."], "caution": "The crystal's structure or ground state is in some doubt; see the notes after the results.", "structure": {"cell": {"a": 4.107, "c": 19.958}, "sites": [["Mg", "3a", 0, 0, 0], ["Hg", "3a", 0, 0, 0.4967], ["S", "3a", 0, 0, 0.3685], ["S", "3a", 0, 0, 0.8772]], "relaxed_in": "r²SCAN", "starting_structure": "a calculated one from the Alexandria database"}, "values": {"electron_mass_mₑ": 0.16, "electron_masses_by_direction_mₑ": {"in the ab plane": 0.14, "along c": 0.2}, "electron_density_of_states_mass_mₑ": 0.15, "effective_density_of_conduction_states_at_300_K_per_cm3": 1.5e+18, "conduction_bottom_at": "Γ", "distance_to_the_next_conduction_band_eV": 2.71, "hole_mass_mₑ": 0.83, "hole_masses_by_direction_mₑ": {"in the ab plane": 0.58, "along c": 5.4}, "hole_density_of_states_mass_mₑ": 2.0, "effective_density_of_valence_states_at_300_K_per_cm3": 7.2e+19, "valence_top_at": "Γ", "distance_to_the_next_valence_band_eV": 0.0}, "ground_state": {"method": "r²SCAN", "program": "dft", "energy_above_hull_meV_per_atom": 40, "magnetic_order": "none"}, "notes_on_the_results": {"notes": ["Two bands meet at the valence top.", "The remaining notes are on the crystal's structure and ground state.", "Another structure of this formula, one from Alexandria in space group Pna2_1, lies 5 meV per atom below the crystal.", "Without spin–orbit coupling, a narrow gap in r²SCAN of a compound of Sb, Te, Hg or Tl can be too wide as well as too narrow."]}, "run_times": {"this_property": ["r²SCAN single point with band energies, 6 runs (4 atoms, 108 k-points): from 5 s (bands at 201 k-points) to 10 s (bands at 106 k-points) on 4 vCPUs (AMD EPYC), summing to 48 s.", "BoltzTraP2, band interpolation and Boltzmann transport (4 atoms, 4 bands, 526 irreducible k-points): 24 s on 4 vCPUs (AMD EPYC).", "Together these used 4.8 vCPU-minutes."]}}